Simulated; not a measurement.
{"formula": "TiMo(PO4)3", "space_group": "R3c", "property": "relaxed structure and formation energy", "method": {"name": "r²SCAN+U (U = 1.4 eV on Ti and 2.7 eV on Mo)", "program": "dft", "known_error": "On oxides and halides with a U in our tests, it missed measured formation enthalpies by 0.03 eV per atom and volumes by 1% on average. Its competing phases and elements may have used any of our builds. Put on one zero, their energies agreed within 0.13 meV per atom in nine of ten, but about one magnetic run in fifty ended in another state."}, "notes": ["A learned potential took the relaxation's first steps, and DFT finished it. No distortion of lower symmetry was looked for, except any that an order of spins or orbitals brings, so the crystal may be unstable against one.", "The hull is built from a list of measured and predicted phases of these elements, in the same method. Most of those were relaxed by a learned potential and then loosely by DFT, which in a few left the potential's cell as it was.", "The energies of the metals with a U, and of O₂, F₂ and Cl₂, each have a shift that is fitted to measured formation enthalpies.", "A label such as O1 counts that element's sites, in the structure's order.", "The formation energy is relative to Ti's fitted energy, Mo's fitted energy, black P (measured enthalpies usually start from red P or else from white P, which lies higher) and O₂'s fitted energy.", "Our list of phases has no other structure of this formula, so none was compared.", "The relaxed crystal is itself among the listed phases, one from the Materials Project.", "The gap in r²SCAN+U may be too narrow, but a U on Mo or W can also open a gap in a crystal that is really a metal.", "r²SCAN+U can choose the wrong magnetic order, or give one to a crystal that really has none.", "A U can give moments to a compound with one d electron that really has none, as it does the metal SrVO₃, and VO₂, whose ions really pair."], "caution": "Some of these results are doubtful; see the notes after them.", "structure": {"cell": {"a": 8.633, "c": 21.44}, "sites": [["Ti", "6a", 0, 0, -0.0004], ["Mo", "6a", 0, 0, 0.2201], ["P", "18b", 0.0029, 0.2859, 0.1096], ["O", "18b", 0.0205, 0.1927, 0.0527], ["O", "18b", 0.0283, 0.1961, 0.772], ["O", "18b", 0.1573, 0.468, 0.8361], ["O", "18b", 0.1657, 0.4708, 0.1157]], "relaxed_in": "r²SCAN+U (U = 1.4 eV on Ti and 2.7 eV on Mo)", "before_relaxation": {"source": "a calculated one from the Materials Project", "space_group": "R3c", "cell": {"a": 8.715, "c": 21.822}, "sites": [["Ti", "6a", 0, 0, 0], ["Mo", "6a", 0, 0, 0.2192], ["P", "18b", 0.0015, 0.2842, 0.1096], ["O", "18b", 0.0197, 0.1915, 0.0534], ["O", "18b", 0.0302, 0.1976, 0.7717], ["O", "18b", 0.1591, 0.4671, 0.8353], ["O", "18b", 0.1635, 0.469, 0.1175]]}}, "values": {"formation_energy_eV_per_atom": -2.532, "energy_above_hull_meV_per_atom": 19, "band_gap_eV": 1.4, "gap_is_direct": true, "least_direct_gap_eV": 1.4, "density_g_per_cm3": 3.09, "volume_Å3_per_atom": 13.57, "magnetic_order": "antiferromagnetic", "kind_of_order_is_decided_in_this_method": false, "net_moment_μB_per_formula_unit": 0.0, "dimensions_of_bonding": 3, "is_polar": true, "nearest_neighbours_Å": {"P–O": 1.51, "Ti–O": 1.92, "Mo–O": 1.94}, "neighbours": {"Ti": "6 O (3 at 1.92 and 3 at 1.95 Å) [TiO₆ octahedron]", "Mo": "6 O (3 at 1.94 and 3 at 1.96 Å) [MoO₆ octahedron]", "P": "4 O at 1.51 to 1.55 Å", "O1 and O4": "1 P at 1.51 to 1.52 Å and 1 Ti at 1.92 to 1.95 Å (P–O–Ti 151 to 159°)", "O2 and O3": "1 P at 1.54 to 1.55 Å and 1 Mo at 1.94 to 1.96 Å (P–O–Mo 148 to 154°)"}, "lowest_mixture_of_other_formulas": [{"formula": "TiP2O7", "space_group": "P2_1/c", "share_of_atoms": 0.588, "formation_energy_eV_per_atom": -2.761, "structure_is_by_analogy": true}, {"formula": "MoO(PO4)", "space_group": "P4/n", "share_of_atoms": 0.412, "formation_energy_eV_per_atom": -2.251, "structure_is_from": "the Materials Project"}], "energy_above_that_mixture_meV_per_atom": 19}, "notes_on_the_results": {"notes": ["The lowest orders that were compared lie within 1 meV per magnetic atom of each other, so in this method the crystal would order only below about 10 K, if at all, unless other pairs of spins couple more strongly.", "Through its 6 O, Ti shares corners with 6 P. Through its 6 O, Mo shares corners with 6 P. Through its 4 O, P shares corners with 2 Ti and 2 Mo.", "The magnetic order is undecided, since the lowest states are too close to rank with confidence.", "The gap depends on the order: in r²SCAN+U and on the same k-points, another state, with a net moment of 1.0 μB per formula unit, has a gap that is 0.32 eV narrower.", "Occupations of the d shells' natural orbitals, out of 1 for each spin, with U = 2.7 eV on Mo and 1.4 eV on Ti: Ti, 0.26 × 2, 0.17 × 2, 0.16 in both spins; Mo, majority 0.96, 0.37 × 2, 0.32 × 2 and minority 0.35 × 2, 0.28 × 2, 0.21.", "The electrons with a U may settle in several states, and this is the lowest that a search found in this cell.", "The band gap is direct, at Γ."]}, "run_times": {"relaxation_and_ground_state": ["The learned potential PET-MAD, first guess at the structure, which DFT may not use (34 atoms): 22 s on 4 vCPUs (Intel Xeon).", "r²SCAN+U single point, 6 runs (34 atoms): from 16 s (3×3×3 k-mesh, light settings) to 40 s (3×3×3 k-mesh, spin-polarised) on 4 vCPUs (AMD EPYC), summing to 2.9 min.", "r²SCAN+U single point, 7 runs (spin-polarised): from 13 s (34 atoms, 32 k-points, light settings) to 46 s (68 atoms, 16 k-points, light settings) on 16 vCPUs (AMD EPYC), summing to 3.4 min.", "r²SCAN+U search for the lowest filling of the orbitals, 2 runs (34 atoms, 9 k-points, spin-polarised, light settings): 29 s to 7.2 min each on 4 vCPUs (AMD EPYC).", "r²SCAN+U relaxation (34 atoms, 50 k-points, spin-polarised, 8 steps): 50 s on 16 vCPUs (AMD EPYC).", "r²SCAN+U single point with band energies, 2 runs (34 atoms, 108 k-points, spin-polarised): 34 s (bands at 3 k-points) and 64 s (bands at 43 k-points) on 16 vCPUs (AMD EPYC).", "Together these used 2.3 vCPU-hours."]}}